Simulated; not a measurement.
{"series": "Knocking Cu, kicked with one shared ligand, off bare Cu(111), along the normal, after a modification (added F)", "what_changes": "the coverage, and with it the site", "about": "These values are gathered from the members' own records, and the series may have further members that aren't given here. A pair of members is compared in the methods that have both. The methods disagree on it if two put it in opposite orders, each by more than any stated margin, and it's otherwise too close to tell if one is within that margin. Signs are counted likewise. A percentage is null where the mean size is within the margin. Agreement between methods doesn't show that they're right.", "quantities": [{"quantity": "the least kick that takes it off, in eV", "methods_and_checks": ["Molecular dynamics in r²SCAN in VASP, on few k-points, with each threshold found to within 3%. Where surfaces are compared, each has one site, chosen for its few bonds to the host, and beside a foreign atom if any is. It needn't be the easiest site. A group's atoms all get the same velocity, and the threshold for a recoil of just one of them could be quite different. A sample was searched again in other functionals. Three thresholds in r²SCAN were checked against electron-beam damage. A threshold's largest part is the energy to free an atom, which was checked by 24 elements' cohesive energies, without zero-point or spin–orbit terms. In r²SCAN those are a mean of 0.36 eV (6%) off, and the differences between elements 0.51 eV (25%), of which 94% have the right sign. The three thresholds meet the marks that were set beforehand, but those differences miss theirs, of 20%, so a comparison between elemental solids is rough."], "members": [{"member": "1 in the cell, or 1.5 per nm²: CuF from atom 48, with 11 bonds to Cu", "note": "Its own record lists doubts.", "r²SCAN": 5.16}, {"member": "3 in the cell, or 4.6 per nm²: CuF from atom 48, with 11 bonds to Cu", "note": "Its own record lists doubts.", "r²SCAN": 5.11}, {"member": "4 in the cell, or 6.1 per nm²: CuF from atom 48, with 11 bonds to Cu", "note": "Its own record lists doubts.", "r²SCAN": 5.29}, {"member": "6 in the cell, or 9.1 per nm²: CuF from atom 38, with 12 bonds to Cu and F", "note": "It probably has to squeeze past another atom. Its own record lists doubts.", "r²SCAN": 5.96}]}, {"quantity": "the frozen removal energy, in eV", "methods_and_checks": ["In VASP, on few k-points. The energy to take the kicked atoms far away with every atom frozen, theirs and the slab's, as single points on the r²SCAN structure. The slab and the free atoms are each neutral, and each the lowest that a few starting spins led to. The other methods start from r²SCAN's electronic states, and only rVV10 has long-range dispersion. Nothing relaxes, so it's more than a desorption energy. It can't be measured."], "members": [{"member": "1 in the cell, or 1.5 per nm²: CuF from atom 48, with 11 bonds to Cu", "note": "Its own record lists doubts.", "r²SCAN": 5.22, "r²SCAN+rVV10": 5.56, "PBEsol": 5.3, "RPBE": 3.59}, {"member": "3 in the cell, or 4.6 per nm²: CuF from atom 48, with 11 bonds to Cu", "note": "Its own record lists doubts.", "r²SCAN": 5.21, "r²SCAN+rVV10": 5.56, "PBEsol": 5.3, "RPBE": 3.55}, {"member": "4 in the cell, or 6.1 per nm²: CuF from atom 48, with 11 bonds to Cu", "note": "Its own record lists doubts.", "r²SCAN": 4.98, "r²SCAN+rVV10": 5.32, "PBEsol": 5.06, "RPBE": 3.31}, {"member": "6 in the cell, or 9.1 per nm²: CuF from atom 38, with 12 bonds to Cu and F", "note": "Its own record lists doubts.", "r²SCAN": 4.9, "r²SCAN+rVV10": 5.26, "PBEsol": 4.97, "RPBE": 3.07}], "agreement": {"margin": 0.1, "all methods": {"on_each_member's_sign": {"agree": 4, "disagree": 0}, "on_each_pair's_order": {"agree": 4, "disagree": 0, "too_close_to_tell": 2}}, "r²SCAN+rVV10 against r²SCAN": {"on_each_member's_sign": {"agree": 4, "disagree": 0}, "on_each_pair's_order": {"agree": 4, "disagree": 0, "too_close_to_tell": 2}, "mean_difference": 0.347, "mean_absolute_difference_as_percent_of_the_mean_size": 6.8, "mean_absolute_difference_in_changes_between_members_as_percent_of_their_mean_size": 5.9}, "PBEsol against r²SCAN": {"on_each_member's_sign": {"agree": 4, "disagree": 0}, "on_each_pair's_order": {"agree": 4, "disagree": 0, "too_close_to_tell": 2}, "mean_difference": 0.08, "mean_absolute_difference_as_percent_of_the_mean_size": 1.6, "mean_absolute_difference_in_changes_between_members_as_percent_of_their_mean_size": 5.0}, "RPBE against r²SCAN": {"on_each_member's_sign": {"agree": 4, "disagree": 0}, "on_each_pair's_order": {"agree": 4, "disagree": 0, "too_close_to_tell": 2}, "mean_difference": -1.7, "mean_absolute_difference_as_percent_of_the_mean_size": 33.4, "mean_absolute_difference_in_changes_between_members_as_percent_of_their_mean_size": 51.3}}}]}